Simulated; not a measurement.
{"material": "amorphous Ti₀.₈Hf₀.₂O₁.₂₂N₀.₅₂ on GaN", "family": "amorphous insulators on GaN and silicon carbide", "design": {"channel": "GaN", "host": "Ti", "guest": "Hf", "share": 0.2, "nitrogen": 0.3}, "what": "one periodic stack of amorphous Ti₀.₈Hf₀.₂O₁.₂₂N₀.₅₂ and GaN(0001), with two interfaces", "formula": "Ga120Hf8Ti33H18N144O55", "method": "Quenched from the melt with the learned potential PET-MAD, and partly relaxed in r²SCAN with the channel's inner planes held. The barriers use this stack's line-up, HSE06 edges for the channel, and dielectric-dependent PBE0 edges for the vibrating glass. The channel is two mirrored halves, whose backs are capped with hydrogen and face each other across a gap.", "check_against_measurements": {"summary": "Barriers for holes were compared with 18 photoemission values from three groups, mostly of simple oxides on GaN. A change of insulator within one group's values was 0.63 eV off, against 1.03 eV for predicting no change, but among the metal oxides alone it was hardly better than predicting no change. Barriers for electrons failed the same check (1.6 eV off, no better than no change), and oxynitrides, the interface's own dipole and the other properties are unchecked.", "properties": {"barrier for holes": {"bar": "missed, with an error in a change of 0.63 eV, where 0.5 was allowed and predicting no change gives 1.03", "least_change_taken_as_resolved": "0.65 eV"}}, "failed": {"barrier for electrons": "an error in a change of 1.63 eV, against a bar of 0.50 and 1.60 for predicting no change"}}, "known_limit": "Against 12 measured cases on GaN and SiC, ten of this method's conduction edges were within about 0.8 eV, as often high as low. MgO's was about 3 eV too low, and that of an oxide of Al and Ti 1.5 eV too high. So a change in the barrier for electrons between insulators was no better than predicting none.", "caveats": ["By our own rule, a cell is partly crystallised if its cations' strongest Bragg peak is over half a perfect crystal's. Glassy ones have 0.15 to 0.4 of it, and some lie between.", "The hybrid's gaps of these glasses can miss those of real films by about 2 eV either way. Silica's is 9.9 eV against a measured 8.9 (Afanas'ev and Stesmans, 2000), and MgO's barriers on GaN are 2.3 eV for holes and 0.1 for electrons, against a measured 1.2 and 2.8 (Supardan and colleagues, 2019)."], "against_photoemission": "This very pair wasn't compared. In the check's TiO₂ on GaN, the insulator's conduction edge over the channel's valence edge is 0.53 eV above one group's measured value, and the barrier for holes is 0.34 eV above one group's measured value. Nitrogen moves the valence edge, and this design may miss by another amount.", "quench_ps": 14.1, "partly_crystallised": false, "strongest_bragg_peak_of_the_cations": 0.389, "barriers_ev": {"electrons": 0.229, "holes": -0.006}, "r2scan_gap_at_one_k_point_ev": 1.936, "largest_force_left_ev_angstrom": 0.109, "structure_from_learned_potential": {"lattice_angstrom": [[9.567, 5.524, 0.0], [-9.567, 5.524, 0.0], [0.0, 0.0, 44.001]], "sites_fractional": [["Ga", 0.996, 0.4923, 0.6411], ["Ga", 0.1658, 0.8261, 0.638], ["Ga", 0.0021, 0.9969, 0.6395], ["Ga", 0.1602, 0.3286, 0.6386], ["Ga", 0.3313, 0.6614, 0.6357], ["Ga", 0.3313, 0.1645, 0.6373], ["Ga", 0.5014, 0.4967, 0.6351], ["Ga", 0.6703, 0.829, 0.638], ["Ga", 0.4942, 0.9966, 0.6354], ["Ga", 0.6623, 0.3275, 0.6394], ["Ga", 0.8316, 0.6572, 0.6377], ["Ga", 0.8297, 0.1652, 0.6347], ["N", 0.1617, 0.6586, 0.6233], ["N", 0.3252, 0.9951, 0.6221], ["N", 0.1642, 0.1647, 0.6237], ["N", 0.3304, 0.4929, 0.6231], ["N", 0.5018, 0.8305, 0.6241], ["N", 0.499, 0.3289, 0.6226], ["N", 0.6686, 0.6633, 0.622], ["N", 0.8355, 0.9983, 0.6241], ["N", 0.6609, 0.1625, 0.6221], ["N", 0.8316, 0.4913, 0.6238], ["N", 0.998, 0.8274, 0.6247], ["N", 0.9988, 0.333, 0.6224], ["Ga", 0.1649, 0.665, 0.5789], ["Ga", 0.3316, 0.9994, 0.5782], ["Ga", 0.1663, 0.1667, 0.5791], ["Ga", 0.3324, 0.4982, 0.5785], ["Ga", 0.5008, 0.8332, 0.5788], ["Ga", 0.5004, 0.3324, 0.5785], ["Ga", 0.6675, 0.6664, 0.5782], ["Ga", 0.8342, 0.9997, 0.579], ["Ga", 0.6659, 0.1671, 0.5782], ["Ga", 0.8335, 0.4983, 0.5793], ["Ga", 0.9998, 0.8326, 0.5794], ["Ga", 0.0007, 0.3348, 0.5786], ["N", 0.0, 0.5, 0.5641], ["N", 0.1667, 0.8333, 0.5641], ["N", 0.0, 0.0, 0.5641], ["N", 0.1667, 0.3333, 0.5641], ["N", 0.3333, 0.6667, 0.5641], ["N", 0.3333, 0.1667, 0.5641], ["N", 0.5, 0.5, 0.5641], ["N", 0.6667, 0.8333, 0.5641], ["N", 0.5, 0.0, 0.5641], ["N", 0.6667, 0.3333, 0.5641], ["N", 0.8333, 0.6667, 0.5641], ["N", 0.8333, 0.1667, 0.5641], ["Ga", 0.0, 0.5, 0.5196], ["Ga", 0.1667, 0.8333, 0.5196], ["Ga", 0.0, 0.0, 0.5196], ["Ga", 0.1667, 0.3333, 0.5196], ["Ga", 0.3333, 0.6667, 0.5196], ["Ga", 0.3333, 0.1667, 0.5196], ["Ga", 0.5, 0.5, 0.5196], ["Ga", 0.6667, 0.8333, 0.5196], ["Ga", 0.5, 0.0, 0.5196], ["Ga", 0.6667, 0.3333, 0.5196], ["Ga", 0.8333, 0.6667, 0.5196], ["Ga", 0.8333, 0.1667, 0.5196], ["N", 0.1667, 0.6667, 0.5051], ["N", 0.3333, 1.0, 0.5051], ["N", 0.1667, 0.1667, 0.5051], ["N", 0.3333, 0.5, 0.5051], ["N", 0.5, 0.8333, 0.5051], ["N", 0.5, 0.3333, 0.5051], ["N", 0.6667, 0.6667, 0.5051], ["N", 0.8333, 1.0, 0.5051], ["N", 0.6667, 0.1667, 0.5051], ["N", 0.8333, 0.5, 0.5051], ["N", 0.0, 0.8333, 0.5051], ["N", 1.0, 0.3333, 0.5051], ["Ga", 0.1667, 0.6667, 0.4606], ["Ga", 0.3333, 1.0, 0.4606], ["Ga", 0.1667, 0.1667, 0.4606], ["Ga", 0.3333, 0.5, 0.4606], ["Ga", 0.5, 0.8333, 0.4606], ["Ga", 0.5, 0.3333, 0.4606], ["Ga", 0.6667, 0.6667, 0.4606], ["Ga", 0.8333, 1.0, 0.4606], ["Ga", 0.6667, 0.1667, 0.4606], ["Ga", 0.8333, 0.5, 0.4606], ["Ga", 0.0, 0.8333, 0.4606], ["Ga", 1.0, 0.3333, 0.4606], ["N", 0.0, 0.5, 0.446], ["N", 0.1667, 0.8333, 0.446], ["N", 0.0, 0.0, 0.446], ["N", 0.1667, 0.3333, 0.446], ["N", 0.3333, 0.6667, 0.446], ["N", 0.3333, 0.1667, 0.446], ["N", 0.5, 0.5, 0.446], ["N", 0.6667, 0.8333, 0.446], ["N", 0.5, 0.0, 0.446], ["N", 0.6667, 0.3333, 0.446], ["N", 0.8333, 0.6667, 0.446], ["N", 0.8333, 0.1667, 0.446], ["Ga", 0.0, 0.5, 0.4016], ["Ga", 0.1667, 0.8333, 0.4016], ["Ga", 0.0, 0.0, 0.4016], ["Ga", 0.1667, 0.3333, 0.4016], ["Ga", 0.3333, 0.6667, 0.4016], ["Ga", 0.3333, 0.1667, 0.4016], ["Ga", 0.5, 0.5, 0.4016], ["Ga", 0.6667, 0.8333, 0.4016], ["Ga", 0.5, 0.0, 0.4016], ["Ga", 0.6667, 0.3333, 0.4016], ["Ga", 0.8333, 0.6667, 0.4016], ["Ga", 0.8333, 0.1667, 0.4016], ["N", 0.1667, 0.6667, 0.387], ["N", 0.3333, 1.0, 0.387], ["N", 0.1667, 0.1667, 0.387], ["N", 0.3333, 0.5, 0.387], ["N", 0.5, 0.8333, 0.387], ["N", 0.5, 0.3333, 0.387], ["N", 0.6667, 0.6667, 0.387], ["N", 0.8333, 1.0, 0.387], ["N", 0.6667, 0.1667, 0.387], ["N", 0.8333, 0.5, 0.387], ["N", 0.0, 0.8333, 0.387], ["N", 1.0, 0.3333, 0.387], ["H", 0.3333, 1.0, 0.3638], ["H", 0.1667, 0.1667, 0.3638], ["H", 0.3333, 0.5, 0.3638], ["H", 0.5, 0.8333, 0.3638], ["H", 0.6667, 0.6667, 0.3638], ["H", 0.6667, 0.1667, 0.3638], ["H", 0.8333, 0.5, 0.3638], ["H", 0.0, 0.8333, 0.3638], ["H", 1.0, 0.3333, 0.3638], ["Ga", 0.0007, 0.505, 0.0017], ["Ga", 0.1702, 0.8422, 0.0008], ["Ga", 0.0011, 0.0069, 0.9975], ["Ga", 0.1687, 0.3382, 0.9983], ["Ga", 0.334, 0.6696, 0.0001], ["Ga", 0.3324, 0.1713, 0.0013], ["Ga", 0.502, 0.5093, 0.9986], ["Ga", 0.6689, 0.8393, 0.0002], ["Ga", 0.5008, 0.0068, 0.0006], ["Ga", 0.6661, 0.3361, 0.0012], ["Ga", 0.8318, 0.6738, 0.0004], ["Ga", 0.8357, 0.1727, 0.9997], ["N", 0.1674, 0.6726, 0.0146], ["N", 0.3349, 0.0065, 0.0156], ["N", 0.1661, 0.1716, 0.0145], ["N", 0.3342, 0.5031, 0.0143], ["N", 0.5007, 0.8381, 0.0136], ["N", 0.4999, 0.3405, 0.0134], ["N", 0.6654, 0.672, 0.0152], ["N", 0.835, 0.0052, 0.0143], ["N", 0.6691, 0.1713, 0.0153], ["N", 0.8339, 0.5059, 0.0147], ["N", 0.0013, 0.84, 0.0134], ["N", 0.003, 0.3389, 0.0143], ["Ga", 0.1671, 0.6676, 0.0591], ["Ga", 0.3337, 0.0008, 0.0595], ["Ga", 0.1659, 0.1671, 0.0587], ["Ga", 0.3334, 0.4998, 0.0586], ["Ga", 0.5004, 0.8339, 0.0587], ["Ga", 0.4999, 0.3347, 0.0587], ["Ga", 0.6661, 0.6671, 0.0592], ["Ga", 0.834, 0.0007, 0.0586], ["Ga", 0.6674, 0.167, 0.0593], ["Ga", 0.8335, 0.5009, 0.0592], ["Ga", 0.0002, 0.8348, 0.0585], ["Ga", 0.0007, 0.3336, 0.0589], ["N", 0.0, 0.5, 0.0736], ["N", 0.1667, 0.8333, 0.0736], ["N", 0.0, 0.0, 0.0736], ["N", 0.1667, 0.3333, 0.0736], ["N", 0.3333, 0.6667, 0.0736], ["N", 0.3333, 0.1667, 0.0736], ["N", 0.5, 0.5, 0.0736], ["N", 0.6667, 0.8333, 0.0736], ["N", 0.5, 0.0, 0.0736], ["N", 0.6667, 0.3333, 0.0736], ["N", 0.8333, 0.6667, 0.0736], ["N", 0.8333, 0.1667, 0.0736], ["Ga", 0.0, 0.5, 0.118], ["Ga", 0.1667, 0.8333, 0.118], ["Ga", 0.0, 0.0, 0.118], ["Ga", 0.1667, 0.3333, 0.118], ["Ga", 0.3333, 0.6667, 0.118], ["Ga", 0.3333, 0.1667, 0.118], ["Ga", 0.5, 0.5, 0.118], ["Ga", 0.6667, 0.8333, 0.118], ["Ga", 0.5, 0.0, 0.118], ["Ga", 0.6667, 0.3333, 0.118], ["Ga", 0.8333, 0.6667, 0.118], ["Ga", 0.8333, 0.1667, 0.118], ["N", 0.1667, 0.6667, 0.1326], ["N", 0.3333, 1.0, 0.1326], ["N", 0.1667, 0.1667, 0.1326], ["N", 0.3333, 0.5, 0.1326], ["N", 0.5, 0.8333, 0.1326], ["N", 0.5, 0.3333, 0.1326], ["N", 0.6667, 0.6667, 0.1326], ["N", 0.8333, 1.0, 0.1326], ["N", 0.6667, 0.1667, 0.1326], ["N", 0.8333, 0.5, 0.1326], ["N", 0.0, 0.8333, 0.1326], ["N", 1.0, 0.3333, 0.1326], ["Ga", 0.1667, 0.6667, 0.1771], ["Ga", 0.3333, 1.0, 0.1771], ["Ga", 0.1667, 0.1667, 0.1771], ["Ga", 0.3333, 0.5, 0.1771], ["Ga", 0.5, 0.8333, 0.1771], ["Ga", 0.5, 0.3333, 0.1771], ["Ga", 0.6667, 0.6667, 0.1771], ["Ga", 0.8333, 1.0, 0.1771], ["Ga", 0.6667, 0.1667, 0.1771], ["Ga", 0.8333, 0.5, 0.1771], ["Ga", 0.0, 0.8333, 0.1771], ["Ga", 1.0, 0.3333, 0.1771], ["N", 0.0, 0.5, 0.1916], ["N", 0.1667, 0.8333, 0.1916], ["N", 0.0, 0.0, 0.1916], ["N", 0.1667, 0.3333, 0.1916], ["N", 0.3333, 0.6667, 0.1916], ["N", 0.3333, 0.1667, 0.1916], ["N", 0.5, 0.5, 0.1916], ["N", 0.6667, 0.8333, 0.1916], ["N", 0.5, 0.0, 0.1916], ["N", 0.6667, 0.3333, 0.1916], ["N", 0.8333, 0.6667, 0.1916], ["N", 0.8333, 0.1667, 0.1916], ["Ga", 0.0, 0.5, 0.2361], ["Ga", 0.1667, 0.8333, 0.2361], ["Ga", 0.0, 0.0, 0.2361], ["Ga", 0.1667, 0.3333, 0.2361], ["Ga", 0.3333, 0.6667, 0.2361], ["Ga", 0.3333, 0.1667, 0.2361], ["Ga", 0.5, 0.5, 0.2361], ["Ga", 0.6667, 0.8333, 0.2361], ["Ga", 0.5, 0.0, 0.2361], ["Ga", 0.6667, 0.3333, 0.2361], ["Ga", 0.8333, 0.6667, 0.2361], ["Ga", 0.8333, 0.1667, 0.2361], ["N", 0.1667, 0.6667, 0.2506], ["N", 0.3333, 1.0, 0.2506], ["N", 0.1667, 0.1667, 0.2506], ["N", 0.3333, 0.5, 0.2506], ["N", 0.5, 0.8333, 0.2506], ["N", 0.5, 0.3333, 0.2506], ["N", 0.6667, 0.6667, 0.2506], ["N", 0.8333, 1.0, 0.2506], ["N", 0.6667, 0.1667, 0.2506], ["N", 0.8333, 0.5, 0.2506], ["N", 0.0, 0.8333, 0.2506], ["N", 1.0, 0.3333, 0.2506], ["H", 0.3333, 1.0, 0.2738], ["H", 0.1667, 0.1667, 0.2738], ["H", 0.3333, 0.5, 0.2738], ["H", 0.5, 0.8333, 0.2738], ["H", 0.6667, 0.6667, 0.2738], ["H", 0.6667, 0.1667, 0.2738], ["H", 0.8333, 0.5, 0.2738], ["H", 0.0, 0.8333, 0.2738], ["H", 1.0, 0.3333, 0.2738], ["N", 0.848, 0.8114, 0.7291], ["O", 0.4768, 0.8406, 0.8535], ["O", 0.1672, 0.3838, 0.839], ["O", 0.1839, 0.1626, 0.8485], ["O", 0.3221, 0.6419, 0.6775], ["O", 0.3589, 0.4899, 0.7808], ["O", 0.4288, 0.5409, 0.8392], ["O", 0.9995, 0.5125, 0.9575], ["O", 0.3129, 0.6516, 0.9585], ["Ti", 0.049, 0.2149, 0.8621], ["Hf", 0.8126, 0.505, 0.9351], ["O", 0.6391, 0.985, 0.6942], ["Ti", 0.065, 0.4853, 0.8348], ["O", 0.9934, 0.6566, 0.9082], ["N", 0.2135, 0.664, 0.8444], ["Hf", 0.0069, 0.3539, 0.9305], ["O", 0.192, 0.9708, 0.7349], ["Ti", 0.8195, 0.8654, 0.8597], ["Ti", 0.967, 0.2874, 0.7024], ["O", 0.8222, 0.6168, 0.68], ["N", 0.5498, 0.6932, 0.7246], ["O", 0.9086, 0.0557, 0.8509], ["Hf", 0.5322, 0.2265, 0.8155], ["Ti", 0.5634, 0.7029, 0.8161], ["Ti", 0.5289, 0.4984, 0.761], ["O", 0.3108, 0.1563, 0.9584], ["N", 0.0256, 0.4953, 0.7946], ["N", 0.469, 0.1443, 0.7285], ["O", 0.3206, 0.13, 0.794], ["Ti", 0.3286, 0.4983, 0.9309], ["O", 0.7057, 0.8915, 0.8199], ["Ti", 0.6357, 0.156, 0.7031], ["N", 0.6447, 0.3185, 0.6832], ["O", 0.2685, 0.5647, 0.7313], ["Ti", 0.0389, 0.0021, 0.7207], ["O", 0.8244, 0.2045, 0.6751], ["O", 0.5163, 0.5107, 0.6773], ["N", 0.9789, 0.8409, 0.8603], ["Ti", 0.3268, 0.0133, 0.7684], ["N", 0.8353, 0.1814, 0.9563], ["O", 0.8248, 0.1598, 0.7851], ["N", 0.6446, 0.6691, 0.7827], ["Ti", 0.8165, 0.4568, 0.7103], ["O", 0.1336, 0.1791, 0.7369], ["O", 0.4752, 0.641, 0.8996], ["Ti", 0.4529, 0.7668, 0.7518], ["N", 0.2036, 0.0394, 0.9057], ["O", 0.8922, 0.5128, 0.8524], ["N", 0.6279, 0.1857, 0.8511], ["Ti", 0.3351, 0.0294, 0.9338], ["O", 0.0371, 0.9968, 0.6808], ["Hf", 0.8232, 0.0098, 0.9307], ["O", 0.4661, 0.3299, 0.8467], ["O", 0.5062, 0.5499, 0.9559], ["Ti", 0.1705, 0.6447, 0.7026], ["O", 0.6885, 0.8458, 0.9571], ["Ti", 0.6756, 0.6829, 0.9347], ["Ti", 0.9771, 0.1501, 0.7675], ["Ti", 0.8351, 0.7911, 0.7722], ["O", 0.7829, 0.8464, 0.9016], ["N", 0.187, 0.5271, 0.9072], ["O", 0.6505, 0.4929, 0.728], ["O", 0.7128, 0.3255, 0.7935], ["Ti", 0.1762, 0.9987, 0.865], ["O", 0.4969, 0.0414, 0.7928], ["Ti", 0.8887, 0.6527, 0.8758], ["O", 0.2045, 0.8579, 0.9586], ["O", 0.8805, 0.5181, 0.7504], ["N", 0.7858, 0.2838, 0.7276], ["N", 0.3327, 0.8283, 0.9037], ["Ti", 0.7176, 0.9135, 0.7163], ["O", 0.9364, 0.3044, 0.8555], ["Ti", 0.0455, 0.6575, 0.7748], ["O", 0.1141, 0.6899, 0.7359], ["Ti", 0.3396, 0.6896, 0.8809], ["O", 0.3509, 0.3746, 0.9052], ["O", 0.6752, 0.3389, 0.9592], ["O", 0.0185, 0.192, 0.9053], ["Ti", 0.3325, 0.8229, 0.8232], ["O", 0.1402, 0.2617, 0.7882], ["Hf", 0.5163, 0.4945, 0.8763], ["O", 0.1195, 0.3219, 0.6803], ["Hf", 0.1828, 0.6934, 0.9331], ["O", 0.8939, 0.0778, 0.7227], ["Hf", 0.3159, 0.345, 0.818], ["N", 0.8228, 0.3442, 0.91], ["O", 0.0273, 0.3351, 0.745], ["Ti", 0.7135, 0.6652, 0.7032], ["N", 0.6364, 0.9273, 0.7543], ["Ti", 0.1609, 0.1628, 0.9344], ["O", 0.3377, 0.1822, 0.6796], ["O", 0.7169, 0.8067, 0.6776], ["Hf", 0.5148, 0.0131, 0.8791], ["Ti", 0.6409, 0.9847, 0.7929], ["O", 0.1928, 0.8091, 0.68], ["O", 0.2247, 0.8333, 0.7886], ["Ti", 0.7922, 0.3243, 0.8682], ["Ti", 0.3319, 0.9731, 0.7053], ["O", 0.5018, 0.0405, 0.9595], ["O", 0.4616, 0.0264, 0.6751], ["N", 0.1766, 0.3446, 0.9543], ["N", 0.3793, 0.3955, 0.7281], ["N", 0.9958, 0.4916, 0.6873], ["Ti", 0.2256, 0.3821, 0.7511], ["N", 0.4517, 0.7786, 0.7951], ["O", 0.9458, 0.9796, 0.7781], ["N", 0.7088, 0.5557, 0.9006], ["O", 0.9356, 0.7224, 0.7892], ["N", 0.7988, 0.6631, 0.9579], ["Ti", 0.6687, 0.1684, 0.9353], ["Ti", 0.8549, 0.3509, 0.7703], ["O", 0.6864, 0.6807, 0.85], ["O", 0.3749, 0.8636, 0.7304], ["O", 0.5022, 0.3757, 0.7901], ["O", 0.3241, 0.9756, 0.8484], ["Ti", 0.4714, 0.2983, 0.706], ["Ti", 0.4044, 0.5562, 0.7028], ["N", 0.679, 0.0476, 0.9065], ["O", 0.491, 0.139, 0.9097], ["N", 0.0081, 0.0364, 0.9546]]}, "structure_after_r2scan": {"lattice_angstrom": [[9.567, 5.524, 0.0], [-9.567, 5.524, 0.0], [0.0, 0.0, 44.001]], "sites_fractional": [["Ga", 0.9982, 0.494, 0.6411], ["Ga", 0.1674, 0.8272, 0.638], ["Ga", 0.0027, 0.9965, 0.6393], ["Ga", 0.1628, 0.3298, 0.6386], ["Ga", 0.333, 0.6619, 0.636], ["Ga", 0.3322, 0.1634, 0.6379], ["Ga", 0.5018, 0.4965, 0.6354], ["Ga", 0.6721, 0.8289, 0.6384], ["Ga", 0.4967, 0.9965, 0.6354], ["Ga", 0.6639, 0.328, 0.6394], ["Ga", 0.8326, 0.6573, 0.6382], ["Ga", 0.8321, 0.1657, 0.6353], ["N", 0.1639, 0.6599, 0.6234], ["N", 0.3275, 0.9955, 0.6222], ["N", 0.1659, 0.1649, 0.624], ["N", 0.3321, 0.494, 0.6229], ["N", 0.5037, 0.8304, 0.6241], ["N", 0.4992, 0.3281, 0.6228], ["N", 0.6697, 0.6628, 0.6223], ["N", 0.8364, 0.9983, 0.6241], ["N", 0.6636, 0.1631, 0.6222], ["N", 0.8332, 0.4921, 0.6239], ["N", 0.999, 0.8273, 0.6247], ["N", 0.0008, 0.3336, 0.6226], ["Ga", 0.1651, 0.6651, 0.579], ["Ga", 0.3318, 0.9996, 0.5783], ["Ga", 0.1667, 0.1669, 0.5793], ["Ga", 0.3325, 0.4984, 0.5786], ["Ga", 0.5011, 0.8331, 0.5789], ["Ga", 0.5002, 0.3322, 0.5787], ["Ga", 0.6676, 0.6664, 0.5784], ["Ga", 0.8342, 0.9998, 0.5791], ["Ga", 0.6663, 0.1672, 0.5784], ["Ga", 0.8337, 0.4985, 0.5794], ["Ga", 0.9998, 0.8324, 0.5795], ["Ga", 0.001, 0.3349, 0.5788], ["N", 0.0, 0.5, 0.5641], ["N", 0.1667, 0.8333, 0.5641], ["N", 0.0, 0.0, 0.5641], ["N", 0.1667, 0.3333, 0.5641], ["N", 0.3333, 0.6667, 0.5641], ["N", 0.3333, 0.1667, 0.5641], ["N", 0.5, 0.5, 0.5641], ["N", 0.6667, 0.8333, 0.5641], ["N", 0.5, 0.0, 0.5641], ["N", 0.6667, 0.3333, 0.5641], ["N", 0.8333, 0.6667, 0.5641], ["N", 0.8333, 0.1667, 0.5641], ["Ga", 0.0, 0.5, 0.5196], ["Ga", 0.1667, 0.8333, 0.5196], ["Ga", 0.0, 0.0, 0.5196], ["Ga", 0.1667, 0.3333, 0.5196], ["Ga", 0.3333, 0.6667, 0.5196], ["Ga", 0.3333, 0.1667, 0.5196], ["Ga", 0.5, 0.5, 0.5196], ["Ga", 0.6667, 0.8333, 0.5196], ["Ga", 0.5, 0.0, 0.5196], ["Ga", 0.6667, 0.3333, 0.5196], ["Ga", 0.8333, 0.6667, 0.5196], ["Ga", 0.8333, 0.1667, 0.5196], ["N", 0.1667, 0.6667, 0.5051], ["N", 0.3333, 1.0, 0.5051], ["N", 0.1667, 0.1667, 0.5051], ["N", 0.3333, 0.5, 0.5051], ["N", 0.5, 0.8333, 0.5051], ["N", 0.5, 0.3333, 0.5051], ["N", 0.6667, 0.6667, 0.5051], ["N", 0.8333, 1.0, 0.5051], ["N", 0.6667, 0.1667, 0.5051], ["N", 0.8333, 0.5, 0.5051], ["N", 0.0, 0.8333, 0.5051], ["N", 1.0, 0.3333, 0.5051], ["Ga", 0.1667, 0.6667, 0.4606], ["Ga", 0.3333, 1.0, 0.4606], ["Ga", 0.1667, 0.1667, 0.4606], ["Ga", 0.3333, 0.5, 0.4606], ["Ga", 0.5, 0.8333, 0.4606], ["Ga", 0.5, 0.3333, 0.4606], ["Ga", 0.6667, 0.6667, 0.4606], ["Ga", 0.8333, 1.0, 0.4606], ["Ga", 0.6667, 0.1667, 0.4606], ["Ga", 0.8333, 0.5, 0.4606], ["Ga", 0.0, 0.8333, 0.4606], ["Ga", 1.0, 0.3333, 0.4606], ["N", 0.0, 0.5, 0.446], ["N", 0.1667, 0.8333, 0.446], ["N", 0.0, 0.0, 0.446], ["N", 0.1667, 0.3333, 0.446], ["N", 0.3333, 0.6667, 0.446], ["N", 0.3333, 0.1667, 0.446], ["N", 0.5, 0.5, 0.446], ["N", 0.6667, 0.8333, 0.446], ["N", 0.5, 0.0, 0.446], ["N", 0.6667, 0.3333, 0.446], ["N", 0.8333, 0.6667, 0.446], ["N", 0.8333, 0.1667, 0.446], ["Ga", 0.0, 0.5, 0.4016], ["Ga", 0.1667, 0.8333, 0.4016], ["Ga", 0.0, 0.0, 0.4016], ["Ga", 0.1667, 0.3333, 0.4016], ["Ga", 0.3333, 0.6667, 0.4016], ["Ga", 0.3333, 0.1667, 0.4016], ["Ga", 0.5, 0.5, 0.4016], ["Ga", 0.6667, 0.8333, 0.4016], ["Ga", 0.5, 0.0, 0.4016], ["Ga", 0.6667, 0.3333, 0.4016], ["Ga", 0.8333, 0.6667, 0.4016], ["Ga", 0.8333, 0.1667, 0.4016], ["N", 0.1667, 0.6667, 0.387], ["N", 0.3333, 1.0, 0.387], ["N", 0.1667, 0.1667, 0.387], ["N", 0.3333, 0.5, 0.387], ["N", 0.5, 0.8333, 0.387], ["N", 0.5, 0.3333, 0.387], ["N", 0.6667, 0.6667, 0.387], ["N", 0.8333, 1.0, 0.387], ["N", 0.6667, 0.1667, 0.387], ["N", 0.8333, 0.5, 0.387], ["N", 0.0, 0.8333, 0.387], ["N", 1.0, 0.3333, 0.387], ["H", 0.3333, 1.0, 0.3638], ["H", 0.1667, 0.1667, 0.3638], ["H", 0.3333, 0.5, 0.3638], ["H", 0.5, 0.8333, 0.3638], ["H", 0.6667, 0.6667, 0.3638], ["H", 0.6667, 0.1667, 0.3638], ["H", 0.8333, 0.5, 0.3638], ["H", 0.0, 0.8333, 0.3638], ["H", 1.0, 0.3333, 0.3638], ["Ga", 0.0006, 0.5037, 0.0013], ["Ga", 0.1703, 0.8409, 0.0007], ["Ga", 0.0009, 0.006, 0.9977], ["Ga", 0.1688, 0.3375, 0.9979], ["Ga", 0.3333, 0.6686, 0.9997], ["Ga", 0.332, 0.1697, 0.0008], ["Ga", 0.5014, 0.5087, 0.9988], ["Ga", 0.6691, 0.8382, 0.0], ["Ga", 0.5006, 0.0063, 0.0006], ["Ga", 0.6658, 0.3347, 0.0012], ["Ga", 0.8314, 0.672, 0.0002], ["Ga", 0.8347, 0.1711, 0.9993], ["N", 0.1671, 0.6715, 0.0145], ["N", 0.3346, 0.0057, 0.0156], ["N", 0.1666, 0.1711, 0.0144], ["N", 0.3338, 0.5027, 0.0143], ["N", 0.5006, 0.8372, 0.0134], ["N", 0.4994, 0.3393, 0.0133], ["N", 0.6654, 0.6712, 0.0153], ["N", 0.8347, 0.0042, 0.0144], ["N", 0.6689, 0.1704, 0.0155], ["N", 0.834, 0.5045, 0.0146], ["N", 0.0012, 0.8387, 0.0134], ["N", 0.0028, 0.3378, 0.0141], ["Ga", 0.1669, 0.6674, 0.059], ["Ga", 0.3337, 0.0009, 0.0594], ["Ga", 0.1661, 0.1673, 0.0585], ["Ga", 0.3331, 0.4997, 0.0585], ["Ga", 0.5003, 0.8338, 0.0585], ["Ga", 0.4996, 0.3345, 0.0585], ["Ga", 0.6661, 0.6671, 0.0591], ["Ga", 0.8339, 0.0007, 0.0586], ["Ga", 0.6674, 0.167, 0.0592], ["Ga", 0.8336, 0.5008, 0.059], ["Ga", 0.0001, 0.8346, 0.0584], ["Ga", 0.0007, 0.3334, 0.0586], ["N", 0.0, 0.5, 0.0736], ["N", 0.1667, 0.8333, 0.0736], ["N", 0.0, 0.0, 0.0736], ["N", 0.1667, 0.3333, 0.0736], ["N", 0.3333, 0.6667, 0.0736], ["N", 0.3333, 0.1667, 0.0736], ["N", 0.5, 0.5, 0.0736], ["N", 0.6667, 0.8333, 0.0736], ["N", 0.5, 0.0, 0.0736], ["N", 0.6667, 0.3333, 0.0736], ["N", 0.8333, 0.6667, 0.0736], ["N", 0.8333, 0.1667, 0.0736], ["Ga", 0.0, 0.5, 0.118], ["Ga", 0.1667, 0.8333, 0.118], ["Ga", 0.0, 0.0, 0.118], ["Ga", 0.1667, 0.3333, 0.118], ["Ga", 0.3333, 0.6667, 0.118], ["Ga", 0.3333, 0.1667, 0.118], ["Ga", 0.5, 0.5, 0.118], ["Ga", 0.6667, 0.8333, 0.118], ["Ga", 0.5, 0.0, 0.118], ["Ga", 0.6667, 0.3333, 0.118], ["Ga", 0.8333, 0.6667, 0.118], ["Ga", 0.8333, 0.1667, 0.118], ["N", 0.1667, 0.6667, 0.1326], ["N", 0.3333, 1.0, 0.1326], ["N", 0.1667, 0.1667, 0.1326], ["N", 0.3333, 0.5, 0.1326], ["N", 0.5, 0.8333, 0.1326], ["N", 0.5, 0.3333, 0.1326], ["N", 0.6667, 0.6667, 0.1326], ["N", 0.8333, 1.0, 0.1326], ["N", 0.6667, 0.1667, 0.1326], ["N", 0.8333, 0.5, 0.1326], ["N", 0.0, 0.8333, 0.1326], ["N", 1.0, 0.3333, 0.1326], ["Ga", 0.1667, 0.6667, 0.1771], ["Ga", 0.3333, 1.0, 0.1771], ["Ga", 0.1667, 0.1667, 0.1771], ["Ga", 0.3333, 0.5, 0.1771], ["Ga", 0.5, 0.8333, 0.1771], ["Ga", 0.5, 0.3333, 0.1771], ["Ga", 0.6667, 0.6667, 0.1771], ["Ga", 0.8333, 1.0, 0.1771], ["Ga", 0.6667, 0.1667, 0.1771], ["Ga", 0.8333, 0.5, 0.1771], ["Ga", 0.0, 0.8333, 0.1771], ["Ga", 1.0, 0.3333, 0.1771], ["N", 0.0, 0.5, 0.1916], ["N", 0.1667, 0.8333, 0.1916], ["N", 0.0, 0.0, 0.1916], ["N", 0.1667, 0.3333, 0.1916], ["N", 0.3333, 0.6667, 0.1916], ["N", 0.3333, 0.1667, 0.1916], ["N", 0.5, 0.5, 0.1916], ["N", 0.6667, 0.8333, 0.1916], ["N", 0.5, 0.0, 0.1916], ["N", 0.6667, 0.3333, 0.1916], ["N", 0.8333, 0.6667, 0.1916], ["N", 0.8333, 0.1667, 0.1916], ["Ga", 0.0, 0.5, 0.2361], ["Ga", 0.1667, 0.8333, 0.2361], ["Ga", 0.0, 0.0, 0.2361], ["Ga", 0.1667, 0.3333, 0.2361], ["Ga", 0.3333, 0.6667, 0.2361], ["Ga", 0.3333, 0.1667, 0.2361], ["Ga", 0.5, 0.5, 0.2361], ["Ga", 0.6667, 0.8333, 0.2361], ["Ga", 0.5, 0.0, 0.2361], ["Ga", 0.6667, 0.3333, 0.2361], ["Ga", 0.8333, 0.6667, 0.2361], ["Ga", 0.8333, 0.1667, 0.2361], ["N", 0.1667, 0.6667, 0.2506], ["N", 0.3333, 1.0, 0.2506], ["N", 0.1667, 0.1667, 0.2506], ["N", 0.3333, 0.5, 0.2506], ["N", 0.5, 0.8333, 0.2506], ["N", 0.5, 0.3333, 0.2506], ["N", 0.6667, 0.6667, 0.2506], ["N", 0.8333, 1.0, 0.2506], ["N", 0.6667, 0.1667, 0.2506], ["N", 0.8333, 0.5, 0.2506], ["N", 0.0, 0.8333, 0.2506], ["N", 1.0, 0.3333, 0.2506], ["H", 0.3333, 1.0, 0.2738], ["H", 0.1667, 0.1667, 0.2738], ["H", 0.3333, 0.5, 0.2738], ["H", 0.5, 0.8333, 0.2738], ["H", 0.6667, 0.6667, 0.2738], ["H", 0.6667, 0.1667, 0.2738], ["H", 0.8333, 0.5, 0.2738], ["H", 0.0, 0.8333, 0.2738], ["H", 1.0, 0.3333, 0.2738], ["N", 0.8499, 0.8054, 0.7303], ["O", 0.4724, 0.8351, 0.8529], ["O", 0.1659, 0.3803, 0.8387], ["O", 0.1818, 0.1598, 0.8484], ["O", 0.3252, 0.644, 0.6776], ["O", 0.3583, 0.4857, 0.7805], ["O", 0.4277, 0.5386, 0.8391], ["O", 0.9985, 0.5083, 0.9573], ["O", 0.308, 0.6474, 0.9585], ["Ti", 0.0474, 0.2112, 0.862], ["Hf", 0.8104, 0.4999, 0.9349], ["O", 0.6458, 0.9863, 0.6929], ["Ti", 0.0644, 0.4819, 0.835], ["O", 0.9895, 0.6535, 0.9082], ["N", 0.2103, 0.6602, 0.845], ["Hf", 0.008, 0.3498, 0.9296], ["O", 0.1929, 0.9697, 0.7349], ["Ti", 0.8174, 0.8616, 0.8595], ["Ti", 0.9801, 0.3089, 0.7012], ["O", 0.8225, 0.6151, 0.6803], ["N", 0.55, 0.689, 0.7244], ["O", 0.904, 0.053, 0.8515], ["Hf", 0.5297, 0.2223, 0.8151], ["Ti", 0.5602, 0.7012, 0.8158], ["Ti", 0.5267, 0.4953, 0.7611], ["O", 0.3088, 0.1518, 0.9582], ["N", 0.0216, 0.4905, 0.795], ["N", 0.475, 0.1464, 0.728], ["O", 0.3169, 0.1236, 0.7943], ["Ti", 0.3303, 0.4956, 0.9308], ["O", 0.702, 0.8877, 0.8196], ["Ti", 0.6422, 0.1557, 0.7026], ["N", 0.6483, 0.3178, 0.683], ["O", 0.2725, 0.5664, 0.7317], ["Ti", 0.0372, 0.998, 0.7202], ["O", 0.8338, 0.2072, 0.6756], ["O", 0.5118, 0.5025, 0.6774], ["N", 0.9777, 0.8397, 0.8607], ["Ti", 0.3201, 0.005, 0.7687], ["N", 0.8334, 0.1764, 0.9561], ["O", 0.8244, 0.1568, 0.7839], ["N", 0.6431, 0.6658, 0.7832], ["Ti", 0.8155, 0.4571, 0.7103], ["O", 0.1331, 0.1738, 0.7372], ["O", 0.4729, 0.6374, 0.8996], ["Ti", 0.4449, 0.7608, 0.7509], ["N", 0.2038, 0.0363, 0.9055], ["O", 0.8908, 0.5108, 0.8526], ["N", 0.6256, 0.1831, 0.8513], ["Ti", 0.335, 0.0244, 0.9334], ["O", 0.035, 0.9954, 0.6805], ["Hf", 0.8229, 0.0049, 0.9303], ["O", 0.4632, 0.3262, 0.8466], ["O", 0.5041, 0.5487, 0.9565], ["Ti", 0.179, 0.6571, 0.7029], ["O", 0.6907, 0.8436, 0.9573], ["Ti", 0.675, 0.6789, 0.9348], ["Ti", 0.9739, 0.1418, 0.767], ["Ti", 0.8349, 0.7884, 0.7736], ["O", 0.7823, 0.8413, 0.9016], ["N", 0.1852, 0.5236, 0.907], ["O", 0.6496, 0.4888, 0.7276], ["O", 0.712, 0.3194, 0.7938], ["Ti", 0.1751, 0.9963, 0.8646], ["O", 0.4935, 0.0372, 0.7929], ["Ti", 0.8833, 0.6493, 0.8757], ["O", 0.203, 0.8539, 0.9587], ["O", 0.8774, 0.5162, 0.7512], ["N", 0.7898, 0.2855, 0.7273], ["N", 0.3319, 0.8252, 0.9041], ["Ti", 0.7154, 0.9099, 0.7163], ["O", 0.9384, 0.3044, 0.8571], ["Ti", 0.0388, 0.6508, 0.7749], ["O", 0.1115, 0.686, 0.7361], ["Ti", 0.3387, 0.6861, 0.8812], ["O", 0.3531, 0.3728, 0.9056], ["O", 0.6752, 0.336, 0.9595], ["O", 0.0187, 0.1868, 0.9054], ["Ti", 0.3273, 0.8176, 0.8233], ["O", 0.1399, 0.2587, 0.7878], ["Hf", 0.5149, 0.4902, 0.8759], ["O", 0.1331, 0.3323, 0.6806], ["Hf", 0.1781, 0.6899, 0.933], ["O", 0.8918, 0.0644, 0.7252], ["Hf", 0.3138, 0.3421, 0.8176], ["N", 0.8188, 0.3384, 0.9103], ["O", 0.03, 0.3337, 0.7441], ["Ti", 0.7154, 0.665, 0.7041], ["N", 0.6292, 0.9258, 0.7532], ["Ti", 0.1596, 0.1572, 0.9344], ["O", 0.338, 0.1705, 0.6805], ["O", 0.7189, 0.8037, 0.6777], ["Hf", 0.5156, 0.0091, 0.8789], ["Ti", 0.6365, 0.9809, 0.792], ["O", 0.1931, 0.8135, 0.6801], ["O", 0.2206, 0.8274, 0.7888], ["Ti", 0.7905, 0.3228, 0.8683], ["Ti", 0.3368, 0.9831, 0.7044], ["O", 0.5011, 0.0401, 0.9599], ["O", 0.4669, 0.0251, 0.675], ["N", 0.1752, 0.3413, 0.954], ["N", 0.3791, 0.3913, 0.7281], ["N", 0.0004, 0.4952, 0.6872], ["Ti", 0.223, 0.3749, 0.7509], ["N", 0.4487, 0.7757, 0.7943], ["O", 0.9413, 0.9758, 0.7811], ["N", 0.7049, 0.5503, 0.9012], ["O", 0.9344, 0.7195, 0.791], ["N", 0.7974, 0.659, 0.958], ["Ti", 0.6689, 0.1643, 0.9352], ["Ti", 0.8532, 0.3462, 0.7704], ["O", 0.6882, 0.6764, 0.8506], ["O", 0.3696, 0.8582, 0.7291], ["O", 0.502, 0.372, 0.7898], ["O", 0.3194, 0.9689, 0.8484], ["Ti", 0.4746, 0.2985, 0.706], ["Ti", 0.4025, 0.5528, 0.7026], ["N", 0.6768, 0.0407, 0.9066], ["O", 0.4902, 0.1323, 0.9096], ["N", 0.0081, 0.0332, 0.955]]}, "definitions": "The barrier for holes is the channel's valence edge less the insulator's, and that for electrons is the insulator's conduction edge less the channel's. By our own rule, the glass's valence edge passes over one filled level for every 20 anions, which in oxides usually puts it 0.2 to 0.7 eV under the highest, and with nitrogen can put it further. Its conduction edge passes over up to as many empty levels that are spread over fewer than ten atoms.", "run_times": ["r²SCAN and HSE06 on the channel's crystal (4 atoms): 11 s on 16 vCPUs (Intel Xeon).", "melt, quench and vibrations of the glass with PET-MAD, 6 runs (107 atoms): 1,884 to 1,922 s each on 4 vCPUs (AMD EPYC).", "r²SCAN relaxation of the glass in the DFT code, with no result: 953 s on 16 vCPUs (Intel Xeon).", "r²SCAN relaxation of the glass in the DFT code, 5 runs (107 atoms): 453 to 634 s each on 16 vCPUs (Intel Xeon).", "levels of the glass in the DFT code, once with HSE06 and twice with dielectric-dependent PBE0, 5 runs (107 atoms): 403 to 906 s each on 16 vCPUs (AMD EPYC, Intel Xeon).", "melt and quench of the insulator on the channel with PET-MAD, 10 runs (288 atoms): 528 to 2,884 s each on 16 vCPUs (AMD EPYC, Intel Xeon).", "r²SCAN relaxation of the stack in the DFT code, 10 runs (378 atoms): 586 to 856 s each on 16 vCPUs (Intel Xeon)."]}